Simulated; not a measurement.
{"formula": "La3CoGe3", "space_group": "C2/m", "property": "altermagnetism and spin splitting", "method": {"name": "r²SCAN", "program": "dft", "known_error": "Its classing of a given order agreed with a second analysis for all 137 antiferromagnets in our tests, so it is as sure as the calculated order and structure."}, "notes": ["These values belong to the calculated collinear order, which may well not be the real one, and another order would have others.", "The remaining notes are on the crystal's structure and ground state.", "r²SCAN puts the magnetic metals Cr, Fe and Co too low in energy beside many of their compounds, so one that has been made can seem unstable, most of all where that element is among its competing phases.", "r²SCAN can give a metal moments that are too large, or that the real one lacks, and can choose the wrong order."], "structure": {"cell": {"a": 11.494, "b": 4.41, "c": 14.516, "beta": 111.27}, "sites": [["La", "4i", 0.0328, 0, 0.3874], ["La", "4i", 0.1027, 0, 0.9198], ["La", "4i", 0.2484, 0, 0.2281], ["Co", "4i", 0.2668, 0, 0.5917], ["Ge", "4i", 0.3377, 0, 0.4523], ["Ge", "4i", 0.3906, 0, 0.9239], ["Ge", "4i", 0.4453, 0, 0.757]], "relaxed_in": "r²SCAN", "starting_structure": "a calculated one from the Alexandria database"}, "values": {"is_altermagnet": false, "largest_spin_moment_within_a_sphere_μB": 1.59}, "ground_state": {"method": "r²SCAN", "program": "dft", "energy_above_hull_meV_per_atom": 58, "magnetic_order": "antiferromagnetic"}, "notes_on_the_results": {"notes": ["In the calculated order, spins are parallel out to 4.41 Å, and opposed in all of the Co–Co pairs at 5.73 Å and in all at 6.16 Å. The real crystal's pattern can be another.", "It isn't an altermagnet, since a translation takes one spin's atoms to the other's, which makes the two spins' bands the same at every k-point. None of the orders that were searched is one."]}}